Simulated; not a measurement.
{"formula": "Mg3ZnTe4", "space_group": "P-43m", "property": "dielectric response", "method": {"name": "r²SCAN perturbation theory for the field, and r²SCAN+rVV10 finite displacements for the vibrations, at 0 K", "program": "dft", "known_error": "In our tests against measurements, in r²SCAN, electronic permittivities of main-group and closed-shell compounds were typically 4% too high (65 crystals), and static ones under 20 were 4% off (85, mostly measured at room temperature)."}, "notes": ["The indices and the reflectance, at normal incidence, hold well below the gap and above the vibrations, and the polarisability is by Clausius and Mossotti's relation.", "Tensors have x along a and y in the plane of a and b, and a Born tensor is that of the atom at its site's listed position, with a row for each direction of the field.", "The listed frequencies are harmonic, at Γ and transverse, with each degenerate set given once. Stability away from Γ wasn't calculated.", "The static permittivity is for a cell that keeps its shape, so it leaves out any part from a piezoelectric strain.", "The values leave out spin–orbit coupling.", "The remaining notes are on the crystal's structure and ground state.", "The gap in r²SCAN+rVV10 is typically 20 to 30% too narrow, by our tests.", "With spin–orbit coupling a gap in r²SCAN+rVV10 is usually too narrow, so it needn't be nearer the real one than the gap without."], "structure": {"cell": {"a": 6.352}, "sites": [["Mg", "3c", 0, 0.5, 0.5], ["Zn", "1a", 0, 0, 0], ["Te", "4e", 0.2421, 0.2421, 0.2421]], "relaxed_in": "r²SCAN+rVV10", "starting_structure": "a calculated one from the Alexandria database"}, "values": {"static_permittivity": 7.98, "electronic_permittivity": 5.57, "ionic_permittivity": 2.4, "refractive_index": 2.36, "principal_refractive_indices": [2.361, 2.361, 2.361], "birefringence": 0.0, "reflectance_below_the_gap": 0.164, "electronic_polarisability_Å3_per_formula_unit": 36.9, "static_permittivity_tensor": [[7.98, 0, 0], [0, 7.98, 0], [0, 0, 7.98]], "electronic_permittivity_tensor": [[5.57, 0, 0], [0, 5.57, 0], [0, 0, 5.57]], "born_charges_e": [{"site": "Mg", "mean": 1.91, "tensor": [[1.59, 0, 0], [0, 2.07, 0], [0, 0, 2.07]]}, {"site": "Zn", "mean": 2.06}, {"site": "Te", "mean": -1.95, "tensor": [[-1.95, -0.12, -0.12], [-0.12, -1.95, -0.12], [-0.12, -0.12, -1.95]]}], "infrared_active_frequencies_cm-1": [55, 162, 243, 279], "permittivity_that_each_adds": [0.03, 0.7, 1.35, 0.32], "other_optical_frequencies_cm-1": [56, 127, 130, 242], "highest_polar_longitudinal_frequency_cm-1": 296}, "ground_state": {"method": "r²SCAN+rVV10", "program": "dft", "energy_above_hull_meV_per_atom": 15, "magnetic_order": "none"}, "notes_on_the_results": {"notes": ["Of the 2.40 that the ions add to the mean permittivity, 1.35 comes from the vibration at 243 cm⁻¹ (kinetic energy 83% Mg and 16% Te), 0.70 from that at 162 cm⁻¹ (65% Zn and 35% Te) and 0.32 from that at 279 cm⁻¹ (96% Mg). The polar vibrations' mean frequency, weighted by what each adds and taken over inverse squares, is 210 cm⁻¹. That leaves out those under 162 cm⁻¹, which together add only 0.03.", "The lowest optical vibration's kinetic energy is 68% Te and 23% Zn, and the highest one's 96% Mg."]}, "run_times": {"this_property": ["r²SCAN+rVV10 finite-difference Γ-point phonons with their ground state (8 atoms, 54 k-points): 20 s on 16 vCPUs (AMD EPYC).", "r²SCAN DFPT permittivity and Born charges with their ground state (8 atoms, 54 k-points, 54-point k-mesh for the density and further k-points of its own for the field's response): 31 s on 4 vCPUs (AMD EPYC).", "Together these used 7.4 vCPU-minutes."]}}